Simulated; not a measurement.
{"molecule": "Mo(EtCp)(CO)(NO)", "what": "How carbonyl(ethylcyclopentadienyl)(nitrosyl)molybdenum ionises, takes up an electron and breaks into ions, in the gas", "formula": "C8H9MoNO2", "ligands": {"EtCp": "ethylcyclopentadienyl", "CO": "carbonyl", "NO": "nitrosyl"}, "about": "Each species is calculated as one molecule in vacuum, in its lowest form found. Molecules are chosen to fill series, and some have never been made.", "series": ["The ions of Mo(CO)(NO)X, in the gas", "The ions of Mo(EtCp)(CO)ₙ(NO), in the gas", "Ions by the loss of X from Mo(CO)(NO)X, in the gas", "Ions by the loss of EtCp from Mo(EtCp)(CO)ₙ(NO), in the gas", "Ions by the loss of CO from Mo(CO)(NO)X, in the gas", "Ions by the loss of NO from Mo(CO)(NO)X, in the gas", "Ions by the loss of NO from Mo(EtCp)(CO)ₙ(NO), in the gas"], "method": {"program": "PySCF 2.15.1, with density fitting. Our own code converges most of its orbitals, by direct minimisation, moves the atoms, and does some of its sums in a faster order.", "structures": "Relaxed in ωB97X-D3(BJ) and def2-TZVP (def2-SVP on C and H past 12 atoms), with core potentials beyond Kr, and with diffuse s and p functions for an anion. Differences of its forces gave the harmonic vibrations. Hirshfeld's charges and spins rest on spherical, spin-restricted Hartree–Fock atoms in their ground configurations, with fractional fillings.", "search": "A neutral's shapes, conformers and spins were searched with the learned potential OrbMol-v2, and then with DFT. Each ion was relaxed in its likely spins, first in def2-SVP, from the neutral's structure, from forms that the potential proposed and, with up to 8 atoms, from stretched and bent ones. It's the lowest form that any start reached, even if its bonds changed. Other isomers weren't searched for, and may lie lower. For Mo(EtCp)(CO)(NO)⁺, a low form with other bonds that the search had passed over was then tried in ωB97M-V. Whatever its spin, such a further form is given only if, with the shared terms, it's over 0.05 eV below the first in ωB97M-V, and below it in another functional too.", "energies": "Differences of single points on those structures, with all electrons and scalar relativity (X2C), in x2c-TZVPPall with diffuse s, p and d functions (on H, x2c-TZVPall with a diffuse s). Each electronic state is the lowest found in ωB97X-D3(BJ), and the other methods start from it. Open shells are unrestricted, and so is a singlet where that was found to lower it. The main method is ωB97M-V, whose VV10 term is added after convergence, and B2GP-PLYP is a double hybrid. Each species has the spin that is lowest in ωB97M-V, unless all three other functionals put another lower. PBE0, and r²SCAN more so, tend to spread a hole or an extra electron too widely, which makes such ions too stable. An anion counts only if it holds its electron, in ωB97M-V and at its own structure, since the energy of one that doesn't depends on the basis.", "shared_terms": "Every method's value includes the same spin–orbit shift, from two-component X2C with Boettger's screening, in a split-valence basis, with 30% exact and 70% non-collinear Slater exchange, whose spin part is scaled where a transition metal's spin would otherwise change. In tests that scaling itself lowered a state by up to 0.14 eV (2% of an ionisation energy), and which states had it isn't recorded. The shift can also miss much of a degenerate level's lowering, which matters most in small radicals of heavy metals. Adiabatic values and thresholds are for 0 K, with the same unscaled zero-point energies. Vertical ones have none. An affinity is positive where the anion lies below the neutral.", "neutrals_whose_search_was_refined_in_PBE0-D3(BJ)_in_dft": ["Mo(EtCp)(CO)(NO)", "EtCp", "CO", "NO"]}, "checks_against_measurements": ["On 24 measured vertical ionisation energies of transition metals' compounds (d⁰ and d¹⁰ halides and oxides, metallocenes and two carbonyls), ωB97M-V is off by a mean of 0.22 eV (2.3%), which passes the limit of 5% that was set beforehand, as do its trends. It had no case like this one, so this counts as unchecked.", "On 23 measured adiabatic ionisation energies of transition metals' compounds (small oxides, carbonyls, Cp compounds and three monofluorides), ωB97M-V is off by a mean of 0.22 eV (2.9%), which passes the limit of 5% that was set beforehand, as do its trends. It had no case like this one, so this counts as unchecked.", "On 36 measured adiabatic electron affinities of transition metals' compounds (mostly oxides and carbonyls, with only two halides), ωB97M-V is off by a mean of 0.20 eV (9.8%), which passes the limit of 12% that was set beforehand, as do its trends. It had no case like this one, so this counts as unchecked.", "On 14 measured vertical detachment energies (two thirds of them of metal halides' closed-shell anions), ωB97M-V is off by a mean of 0.13 eV (2.7%), but that is too few to judge. It gave no value for 1 more. Its mean signed error is -2.0%, and its largest is 0.22 eV. Its differences between related molecules are 17% off, and 5 of the 5 that are clearly not zero have the right sign. The other methods' mean errors are PBE0-D3(BJ) 11.1% on 14, r²SCAN-D4 15.0% on 14, B2GP-PLYP-D3(BJ) 5.4% on 14, CCSD(T) 1.2% on 14.", "On 16 measured thresholds of dissociative ionisation (of halomethanes, three hydrides and three carbonyls), ωB97M-V is off by a mean of 0.25 eV (2.1%), which passes the limit of 3% that was set beforehand, as do its trends. It had no case like this one, so this counts as unchecked.", "Vertical affinities and the other thresholds have no check of their own."], "check_of_the_search": "120 of these molecules, of up to 25 atoms, were drawn at random and calculated again from other starts, with twice the search. Of 63 main-group ones, 59 kept their ionisation energies and adiabatic affinity within 0.05 eV (about 0.5% of an ionisation energy), and in 1 a value changed by over 0.2 eV or only one search found the ion. Of 57 with a transition metal, 54 kept their ionisation energies and adiabatic affinity within 0.05 eV (about 0.5% of an ionisation energy), and in none a value changed by over 0.2 eV or only one search found the ion.", "check_in_a_second_code": "Psi4 1.11 repeated ωB97M-V's single points for 56 small molecules drawn at random, from its own first guess and with no search for the electronic state. Of 99 adiabatic ionisation energies and affinities, 88 agree within 0.02 eV (about 0.2% of an ionisation energy, or 1% of an affinity), and 9 differ by over 0.1 eV. In 8 of those Psi4's total energies are the higher, as they would be if it stopped in a higher state. The median difference is 0.3 meV. ", "doubts": ["Some of these results are doubtful; see the notes after them."], "ionisation": {"vertical_ionisation_energy": {"eV": {"ωB97M-V": 7.07, "PBE0-D3(BJ)": 7.05, "r²SCAN-D4": 7.04, "B2GP-PLYP-D3(BJ)": 7.97}, "agreement": "They agree on its sign, and span 0.93 eV (13% of ωB97M-V's).", "of_which_eV": {"spin–orbit": 0.0}}, "adiabatic_ionisation_energy": {"eV": {"ωB97M-V": 6.64, "PBE0-D3(BJ)": 6.72, "r²SCAN-D4": 6.77, "B2GP-PLYP-D3(BJ)": 7.62}, "agreement": "They agree on its sign, and span 0.98 eV (15% of ωB97M-V's).", "of_which_eV": {"zero-point": -0.01, "spin–orbit": 0.0}}, "the_ion's_relaxation_from_the_neutral's_structure_in_ωB97M-V_eV": -0.42, "the_orbital_that_is_emptied_in_ωB97M-V": {"percent_on": {"Mo 4d": 70, "C 2p": 17, "O 2p": 9}, "rms_radius_Å": 1.7, "without_that_electron_it_is_a": "doublet"}}, "attachment": {"vertical_electron_affinity": {"eV": {"ωB97M-V": 1.11, "PBE0-D3(BJ)": 1.16, "r²SCAN-D4": 1.2, "B2GP-PLYP-D3(BJ)": 0.61}, "agreement": "They agree on its sign, and span 0.59 eV (53% of ωB97M-V's).", "of_which_eV": {"spin–orbit": 0.0}}, "adiabatic_electron_affinity": {"eV": {"ωB97M-V": 1.45, "PBE0-D3(BJ)": 1.49, "r²SCAN-D4": 1.5, "B2GP-PLYP-D3(BJ)": 0.95}, "agreement": "They agree on its sign, and span 0.55 eV (38% of ωB97M-V's).", "of_which_eV": {"zero-point": 0.06, "spin–orbit": 0.0}}, "anion's_vertical_detachment_energy": {"eV": {"ωB97M-V": 2.03, "PBE0-D3(BJ)": 2.02, "r²SCAN-D4": 2.01, "B2GP-PLYP-D3(BJ)": 2.34}, "agreement": "They agree on its sign, and span 0.33 eV (16% of ωB97M-V's).", "of_which_eV": {"spin–orbit": 0.0}}, "the_ion's_relaxation_from_the_neutral's_structure_in_ωB97M-V_eV": -0.29, "the_extra_electron's_orbital_in_the_relaxed_anion_in_ωB97M-V": {"percent_on": {"Mo 4d": 59, "C 2p": 23, "O 2p": 14}, "rms_radius_Å": 1.7, "without_that_electron_it_is_a": "triplet"}}, "breaking": {"a_threshold_is": "The least energy that an electron has to bring, for two parts at rest in their lowest forms. An ion can appear later than that, since no barrier or rate of breaking is calculated, and attachment happens only at the molecule's resonances, which aren't calculated either. A negative threshold means that the step gives out energy. To break a bond into neutrals or an ion pair, an electron usually has to excite the molecule first, which can take several eV more than the energy given. Only the breaks that are listed were calculated, and another, such as one within a ligand or the loss of H2 or HX, may need less.", "breaks": [{"parts": [{"species": "Mo(CO)(NO)", "name": "carbonyl(nitrosyl)molybdenum", "spins": {"Mo(CO)(NO)": "doublet", "Mo(CO)(NO)⁺": "triplet", "Mo(CO)(NO)⁻": "singlet"}, "in_ωB97M-V_eV": {"adiabatic ionisation energy": 6.89, "adiabatic electron affinity": 1.17}}, {"species": "EtCp", "name": "ethylcyclopentadienyl radical", "spins": {"EtCp": "doublet", "EtCp⁺": "triplet", "EtCp⁻": "singlet"}, "in_ωB97M-V_eV": {"adiabatic ionisation energy": 7.92, "adiabatic electron affinity": 1.67}}], "thresholds": [{"bond dissociation energy at 0 K": "Mo(EtCp)(CO)(NO) → Mo(CO)(NO) + EtCp", "eV": {"ωB97M-V": 4.59, "PBE0-D3(BJ)": 4.43, "r²SCAN-D4": 4.31, "B2GP-PLYP-D3(BJ)": 5.69}, "agreement": "They agree on its sign, and span 1.38 eV (30% of ωB97M-V's).", "of_which_eV": {"zero-point": -0.17, "spin–orbit": 0.01}}, {"dissociative ionisation": "e⁻ + Mo(EtCp)(CO)(NO) → Mo(CO)(NO)⁺ + EtCp + 2 e⁻", "eV": {"ωB97M-V": 11.49, "PBE0-D3(BJ)": 11.58, "r²SCAN-D4": 11.62, "B2GP-PLYP-D3(BJ)": 12.88}, "agreement": "They agree on its sign, and span 1.39 eV (12% of ωB97M-V's).", "of_which_eV": {"zero-point": -0.17, "spin–orbit": 0.0}, "dissociation_energy_of_Mo(EtCp)(CO)(NO)⁺_into_these_in_ωB97M-V_eV": 4.84}, {"dissociative ionisation": "e⁻ + Mo(EtCp)(CO)(NO) → Mo(CO)(NO) + EtCp⁺ + 2 e⁻", "eV": {"ωB97M-V": 12.52, "PBE0-D3(BJ)": 12.24, "r²SCAN-D4": 12.07, "B2GP-PLYP-D3(BJ)": 13.5}, "agreement": "They agree on its sign, and span 1.43 eV (11% of ωB97M-V's).", "of_which_eV": {"zero-point": -0.14, "spin–orbit": 0.01}, "dissociation_energy_of_Mo(EtCp)(CO)(NO)⁺_into_these_in_ωB97M-V_eV": 5.87}, {"dissociative attachment": "e⁻ + Mo(EtCp)(CO)(NO) → Mo(CO)(NO)⁻ + EtCp", "eV": {"ωB97M-V": 3.42, "PBE0-D3(BJ)": 3.22, "r²SCAN-D4": 3.05, "B2GP-PLYP-D3(BJ)": 3.74}, "agreement": "They agree on its sign, and span 0.69 eV (20% of ωB97M-V's).", "of_which_eV": {"zero-point": -0.18, "spin–orbit": 0.0}, "dissociation_energy_of_Mo(EtCp)(CO)(NO)⁻_into_these_in_ωB97M-V_eV": 4.87}, {"dissociative attachment": "e⁻ + Mo(EtCp)(CO)(NO) → Mo(CO)(NO) + EtCp⁻", "eV": {"ωB97M-V": 2.93, "PBE0-D3(BJ)": 2.82, "r²SCAN-D4": 2.74, "B2GP-PLYP-D3(BJ)": 3.96}, "agreement": "They agree on its sign, and span 1.22 eV (42% of ωB97M-V's).", "of_which_eV": {"zero-point": -0.19, "spin–orbit": 0.01}, "dissociation_energy_of_Mo(EtCp)(CO)(NO)⁻_into_these_in_ωB97M-V_eV": 4.38}, {"ion pair": "e⁻ + Mo(EtCp)(CO)(NO) → Mo(CO)(NO)⁺ + EtCp⁻ + e⁻", "eV": {"ωB97M-V": 9.82, "PBE0-D3(BJ)": 9.97, "r²SCAN-D4": 10.05, "B2GP-PLYP-D3(BJ)": 11.15}, "agreement": "They agree on its sign, and span 1.33 eV (14% of ωB97M-V's).", "of_which_eV": {"zero-point": -0.19, "spin–orbit": 0.0}}]}, {"parts": [{"species": "Mo(EtCp)(NO)", "name": "(ethylcyclopentadienyl)(nitrosyl)molybdenum", "spins": {"Mo(EtCp)(NO)": "triplet", "Mo(EtCp)(NO)⁺": "doublet", "Mo(EtCp)(NO)⁻": "quartet"}, "in_ωB97M-V_eV": {"adiabatic ionisation energy": 6.19, "adiabatic electron affinity": 1.29}}, {"species": "CO", "name": "carbon monoxide", "spins": {"CO": "singlet", "CO⁺": "doublet"}, "in_ωB97M-V_eV": {"adiabatic ionisation energy": 14.21}, "notes": ["No form of CO⁻ was found that holds its electron and lies less than 1 eV above CO, in ωB97X-D3(BJ) and without zero-point energy."]}], "thresholds": [{"bond dissociation energy at 0 K": "Mo(EtCp)(CO)(NO) → Mo(EtCp)(NO) + CO", "eV": {"ωB97M-V": 1.92, "PBE0-D3(BJ)": 2.18, "r²SCAN-D4": 2.36, "B2GP-PLYP-D3(BJ)": 3.19}, "agreement": "They agree on its sign, and span 1.27 eV (66% of ωB97M-V's).", "of_which_eV": {"zero-point": -0.13, "spin–orbit": 0.0}}, {"dissociative ionisation": "e⁻ + Mo(EtCp)(CO)(NO) → Mo(EtCp)(NO)⁺ + CO + 2 e⁻", "eV": {"ωB97M-V": 8.11, "PBE0-D3(BJ)": 8.35, "r²SCAN-D4": 8.5, "B2GP-PLYP-D3(BJ)": 9.34}, "agreement": "They agree on its sign, and span 1.23 eV (15% of ωB97M-V's).", "of_which_eV": {"zero-point": -0.08, "spin–orbit": 0.0}, "dissociation_energy_of_Mo(EtCp)(CO)(NO)⁺_into_these_in_ωB97M-V_eV": 1.47}, {"dissociative ionisation": "e⁻ + Mo(EtCp)(CO)(NO) → Mo(EtCp)(NO) + CO⁺ + 2 e⁻", "eV": {"ωB97M-V": 16.13, "PBE0-D3(BJ)": 16.16, "r²SCAN-D4": 16.19, "B2GP-PLYP-D3(BJ)": 17.21}, "agreement": "They agree on its sign, and span 1.08 eV (7% of ωB97M-V's).", "of_which_eV": {"zero-point": -0.12, "spin–orbit": 0.0}, "dissociation_energy_of_Mo(EtCp)(CO)(NO)⁺_into_these_in_ωB97M-V_eV": 9.49}, {"dissociative attachment": "e⁻ + Mo(EtCp)(CO)(NO) → Mo(EtCp)(NO)⁻ + CO", "eV": {"ωB97M-V": 0.63, "PBE0-D3(BJ)": 0.94, "r²SCAN-D4": 1.05, "B2GP-PLYP-D3(BJ)": 1.78}, "agreement": "They agree on its sign, and span 1.15 eV (183% of ωB97M-V's).", "of_which_eV": {"zero-point": -0.18, "spin–orbit": 0.0}, "dissociation_energy_of_Mo(EtCp)(CO)(NO)⁻_into_these_in_ωB97M-V_eV": 2.08}, {"ion pair": "e⁻ + Mo(EtCp)(CO)(NO) → Mo(EtCp)(NO)⁻ + CO⁺ + e⁻", "eV": {"ωB97M-V": 14.85, "PBE0-D3(BJ)": 14.92, "r²SCAN-D4": 14.88, "B2GP-PLYP-D3(BJ)": 15.81}, "agreement": "They agree on its sign, and span 0.96 eV (6% of ωB97M-V's).", "of_which_eV": {"zero-point": -0.18, "spin–orbit": 0.0}}]}, {"parts": [{"species": "Mo(EtCp)(CO)", "name": "carbonyl(ethylcyclopentadienyl)molybdenum", "spins": {"Mo(EtCp)(CO)": "doublet", "Mo(EtCp)(CO)⁺": "triplet", "Mo(EtCp)(CO)⁻": "triplet"}, "in_ωB97M-V_eV": {"adiabatic ionisation energy": 6.17, "adiabatic electron affinity": 0.66}}, {"species": "NO", "name": "nitric oxide", "spins": {"NO": "doublet", "NO⁺": "singlet", "NO⁻": "triplet"}, "in_ωB97M-V_eV": {"adiabatic ionisation energy": 9.35, "adiabatic electron affinity": 0.11}}], "thresholds": [{"bond dissociation energy at 0 K": "Mo(EtCp)(CO)(NO) → Mo(EtCp)(CO) + NO", "eV": {"ωB97M-V": 3.01, "PBE0-D3(BJ)": 3.34, "r²SCAN-D4": 3.74, "B2GP-PLYP-D3(BJ)": 3.92}, "agreement": "They agree on its sign, and span 0.91 eV (30% of ωB97M-V's).", "of_which_eV": {"zero-point": -0.12, "spin–orbit": -0.01}}, {"dissociative ionisation": "e⁻ + Mo(EtCp)(CO)(NO) → Mo(EtCp)(CO)⁺ + NO + 2 e⁻", "eV": {"ωB97M-V": 9.18, "PBE0-D3(BJ)": 9.56, "r²SCAN-D4": 9.99, "B2GP-PLYP-D3(BJ)": 10.22}, "agreement": "They agree on its sign, and span 1.04 eV (11% of ωB97M-V's).", "of_which_eV": {"zero-point": -0.1, "spin–orbit": 0.0}, "dissociation_energy_of_Mo(EtCp)(CO)(NO)⁺_into_these_in_ωB97M-V_eV": 2.54}, {"dissociative ionisation": "e⁻ + Mo(EtCp)(CO)(NO) → Mo(EtCp)(CO) + NO⁺ + 2 e⁻", "eV": {"ωB97M-V": 12.36, "PBE0-D3(BJ)": 12.91, "r²SCAN-D4": 13.33, "B2GP-PLYP-D3(BJ)": 13.26}, "agreement": "They agree on its sign, and span 0.97 eV (8% of ωB97M-V's).", "of_which_eV": {"zero-point": -0.09, "spin–orbit": -0.01}, "dissociation_energy_of_Mo(EtCp)(CO)(NO)⁺_into_these_in_ωB97M-V_eV": 5.72}, {"dissociative attachment": "e⁻ + Mo(EtCp)(CO)(NO) → Mo(EtCp)(CO)⁻ + NO", "eV": {"ωB97M-V": 2.35, "PBE0-D3(BJ)": 2.58, "r²SCAN-D4": 2.84, "B2GP-PLYP-D3(BJ)": 3.27}, "agreement": "They agree on its sign, and span 0.92 eV (39% of ωB97M-V's).", "of_which_eV": {"zero-point": -0.19, "spin–orbit": -0.02}, "dissociation_energy_of_Mo(EtCp)(CO)(NO)⁻_into_these_in_ωB97M-V_eV": 3.8}, {"dissociative attachment": "e⁻ + Mo(EtCp)(CO)(NO) → Mo(EtCp)(CO) + NO⁻", "eV": {"ωB97M-V": 2.9, "PBE0-D3(BJ)": 3.14, "r²SCAN-D4": 3.44, "B2GP-PLYP-D3(BJ)": 3.86}, "agreement": "They agree on its sign, and span 0.96 eV (33% of ωB97M-V's).", "of_which_eV": {"zero-point": -0.16, "spin–orbit": -0.01}, "dissociation_energy_of_Mo(EtCp)(CO)(NO)⁻_into_these_in_ωB97M-V_eV": 4.35}, {"ion pair": "e⁻ + Mo(EtCp)(CO)(NO) → Mo(EtCp)(CO)⁺ + NO⁻ + e⁻", "eV": {"ωB97M-V": 9.07, "PBE0-D3(BJ)": 9.36, "r²SCAN-D4": 9.7, "B2GP-PLYP-D3(BJ)": 10.16}, "agreement": "They agree on its sign, and span 1.09 eV (12% of ωB97M-V's).", "of_which_eV": {"zero-point": -0.13, "spin–orbit": 0.0}}]}], "notes": ["In ωB97M-V the lowest dissociative ionisation here is e⁻ + Mo(EtCp)(CO)(NO) → Mo(EtCp)(NO)⁺ + CO + 2 e⁻, at 8.11 eV. It's the lowest in the other methods too.", "In ωB97M-V the lowest dissociative attachment here is e⁻ + Mo(EtCp)(CO)(NO) → Mo(EtCp)(NO)⁻ + CO, at 0.63 eV. It's the lowest in the other methods too."]}, "structures": [{"species": "Mo(EtCp)(CO)(NO)", "spin": "singlet", "spins_relaxed": ["singlet", "triplet"], "electronic_energies_of_other_low_spins_over_this_one_eV": {"triplet": {"ωB97M-V": 0.23, "PBE0-D3(BJ)": 0.22, "r²SCAN-D4": 0.26, "B2GP-PLYP-D3(BJ)": 1.16}}, "in_ωB97X-D3(BJ)": {"parts": [{"part": "Mo", "count": 1, "Hirshfeld_charge_e": 0.43}, {"part": "EtCp", "count": 1, "distances_Å": {"Mo–C": [2.251, 2.259, 2.342, 2.354, 2.391]}, "Hirshfeld_charge_e": -0.03}, {"part": "CO", "count": 1, "distances_Å": {"Mo–C": 1.967}, "Hirshfeld_charge_e": -0.14}, {"part": "NO", "count": 1, "distances_Å": {"Mo–N": 1.774}, "Hirshfeld_charge_e": -0.26}], "angles_degrees": {"C–Mo–EtCp": [119], "C–Mo–N": [92], "EtCp–Mo–N": [124]}, "zero_point_energy_eV": 4.324, "atoms_Å": "Mo 0.000 0.000 0.000; C 2.202 0.552 -0.576; C 1.250 1.221 -1.432; C 1.200 1.133 -2.935; C -0.167 1.458 -3.533; C 0.508 2.112 -0.592; C 0.987 2.000 0.755; C 2.024 1.030 0.747; H 2.944 -0.176 -0.904; H 1.510 0.120 -3.238; H 1.960 1.822 -3.345; H -0.150 1.344 -4.628; H -0.467 2.495 -3.314; H -0.942 0.790 -3.128; H -0.283 2.783 -0.925; H 0.639 2.569 1.615; H 2.576 0.688 1.625; C -0.164 -1.408 -1.364; O -0.228 -2.105 -2.280; N -1.741 0.332 -0.053; O -2.848 0.704 -0.178"}}, {"species": "Mo(EtCp)(CO)(NO)⁺", "spin": "doublet", "⟨S²⟩_in_ωB97M-V": 0.83, "spins_relaxed": ["doublet", "quartet"], "starts_relaxed": {"by the learned potential": 60, "by DFT": 6}, "in_ωB97X-D3(BJ)": {"parts": [{"part": "Mo", "count": 1, "Hirshfeld_charge_e": 0.53, "Hirshfeld_spin": 1.0}, {"part": "EtCp", "count": 1, "distances_Å": {"Mo–C": [2.276, 2.279, 2.289, 2.314, 2.321]}, "Hirshfeld_charge_e": 0.43, "Hirshfeld_spin": 0.14}, {"part": "CO", "count": 1, "distances_Å": {"Mo–C": 2.106}, "Hirshfeld_charge_e": 0.11, "Hirshfeld_spin": 0.16}, {"part": "NO", "count": 1, "distances_Å": {"Mo–N": 1.799}, "Hirshfeld_charge_e": -0.07, "Hirshfeld_spin": -0.3}], "angles_degrees": {"C–Mo–EtCp": [124], "C–Mo–N": [92], "EtCp–Mo–N": [124]}, "zero_point_energy_eV": 4.314, "atoms_Å": "Mo 0.000 0.000 0.000; C 1.113 1.926 0.498; C 2.036 1.013 -0.100; C 2.976 0.119 0.677; C 2.199 -1.171 0.997; C 1.631 0.790 -1.451; C 0.434 1.538 -1.674; C 0.112 2.236 -0.475; H 1.160 2.312 1.517; H 3.293 0.619 1.604; H 3.881 -0.114 0.098; H 2.703 -1.807 1.739; H 2.041 -1.800 0.104; H 1.219 -0.970 1.529; H 2.138 0.154 -2.178; H -0.128 1.587 -2.608; H -0.730 2.915 -0.337; C -1.098 -1.284 -1.258; O -1.710 -1.911 -1.969; N -1.382 0.163 1.140; O -2.245 0.444 1.844"}}, {"species": "Mo(EtCp)(CO)(NO)⁻", "spin": "doublet", "⟨S²⟩_in_ωB97M-V": 0.77, "spins_relaxed": ["doublet", "quartet"], "starts_relaxed": {"by the learned potential": 32, "by DFT": 4}, "in_ωB97X-D3(BJ)": {"parts": [{"part": "Mo", "count": 1, "Hirshfeld_charge_e": 0.27, "Hirshfeld_spin": 0.95}, {"part": "EtCp", "count": 1, "distances_Å": {"Mo–C": [2.371, 2.375, 2.391, 2.408, 2.412]}, "Hirshfeld_charge_e": -0.43, "Hirshfeld_spin": 0.14}, {"part": "CO", "count": 1, "distances_Å": {"Mo–C": 1.93}, "Hirshfeld_charge_e": -0.35, "Hirshfeld_spin": 0.02}, {"part": "NO", "count": 1, "distances_Å": {"Mo–N": 1.779}, "Hirshfeld_charge_e": -0.5, "Hirshfeld_spin": -0.1}], "angles_degrees": {"C–Mo–EtCp": [122], "C–Mo–N": [91], "EtCp–Mo–N": [145]}, "zero_point_energy_eV": 4.269, "atoms_Å": "Mo 0.000 0.000 0.000; C 2.219 -0.585 -0.670; C 1.622 0.179 -1.726; C 1.390 -0.307 -3.135; C 0.171 0.312 -3.818; C 1.391 1.491 -1.211; C 1.848 1.538 0.142; C 2.351 0.251 0.477; H 2.518 -1.631 -0.742; H 1.271 -1.403 -3.105; H 2.294 -0.109 -3.743; H 0.036 -0.096 -4.834; H 0.273 1.406 -3.908; H -0.734 0.106 -3.226; H 0.945 2.322 -1.758; H 1.795 2.401 0.805; H 2.763 -0.046 1.442; C -0.877 -1.546 -0.752; O -1.360 -2.468 -1.300; N -1.523 0.536 0.746; O -2.579 0.888 1.217"}}], "notes_on_the_results": {"doubts": ["ωB97M-V lies 0.55 eV outside the other functionals' range for e⁻ + Mo(EtCp)(CO)(NO) → Mo(EtCp)(CO) + NO⁺ + 2 e⁻ (and over 0.3 eV for 3 more thresholds), so the main value is unsure. In smaller compounds of transition metals where it did so, CCSD(T) usually lay towards the others.", "The double hybrid lies 1.26 eV outside the other functionals' range for e⁻ + Mo(EtCp)(CO)(NO) → Mo(CO)(NO)⁺ + EtCp + 2 e⁻ (and over 0.6 eV for the adiabatic ionisation energy, the vertical ionisation energy and 9 more thresholds). Either side may be wrong, as where one determinant describes a species badly.", "In the reference determinant of B2GP-PLYP-D3(BJ), Mo(EtCp)(CO)(NO)⁺ is a mixture of spins (⟨S²⟩ is 1.45, against 0.75 for a pure doublet), which makes B2GP-PLYP-D3(BJ) less sure.", "In the reference determinant of B2GP-PLYP-D3(BJ), Mo(EtCp)(CO)(NO)⁻ is a mixture of spins (⟨S²⟩ is 1.13, against 0.75 for a pure doublet), which makes B2GP-PLYP-D3(BJ) less sure.", "The quartet of Mo(CO)(NO) lies too close to its doublet to be sure of its spin.", "In the reference determinant of B2GP-PLYP-D3(BJ), Mo(CO)(NO) is a mixture of spins (⟨S²⟩ is 1.58, against 0.75 for a pure doublet), which makes B2GP-PLYP-D3(BJ) less sure.", "In ωB97M-V, Mo(CO)(NO)⁺ is a mixture of spins (⟨S²⟩ is 2.25, against 2.00 for a pure triplet), and no energy is corrected for that.", "In ωB97M-V, Mo(CO)(NO)⁻ is a mixture of spins (⟨S²⟩ is 0.69, against 0.00 for a pure singlet), and no energy is corrected for that.", "The methods disagree on the spin of EtCp⁺: the singlet is lower in ωB97M-V, by up to 0.08 eV. The relaxed EtCp⁺ is taken as the triplet in every method.", "The methods disagree on the spin of Mo(EtCp)(NO): the singlet is lower in B2GP-PLYP-D3(BJ), by up to 0.86 eV. The relaxed Mo(EtCp)(NO) is taken as the triplet in every method.", "In the reference determinant of B2GP-PLYP-D3(BJ), Mo(EtCp)(NO) is a mixture of spins (⟨S²⟩ is 2.83, against 2.00 for a pure triplet), which makes B2GP-PLYP-D3(BJ) less sure.", "In ωB97M-V, Mo(EtCp)(NO)⁺ is a mixture of spins (⟨S²⟩ is 0.98, against 0.75 for a pure doublet), and no energy is corrected for that.", "In the reference determinant of B2GP-PLYP-D3(BJ), Mo(EtCp)(NO)⁻ is a mixture of spins (⟨S²⟩ is 4.36, against 3.75 for a pure quartet), which makes B2GP-PLYP-D3(BJ) less sure.", "In the reference determinant of B2GP-PLYP-D3(BJ), Mo(EtCp)(CO) is a mixture of spins (⟨S²⟩ is 0.92, against 0.75 for a pure doublet), which makes B2GP-PLYP-D3(BJ) less sure.", "The methods disagree on the spin of Mo(EtCp)(CO)⁻: the quintet is lower in ωB97M-V, by up to 0.08 eV. The relaxed Mo(EtCp)(CO)⁻ is taken as the triplet in every method.", "The methods disagree on the spin of Mo(EtCp)(CO)⁻: the singlet is lower in B2GP-PLYP-D3(BJ), by up to 0.06 eV. The relaxed Mo(EtCp)(CO)⁻ is taken as the triplet in every method.", "In the reference determinant of B2GP-PLYP-D3(BJ), Mo(EtCp)(CO)⁻ is a mixture of spins (⟨S²⟩ is 2.29, against 2.00 for a pure triplet), which makes B2GP-PLYP-D3(BJ) less sure.", "In B2GP-PLYP-D3(BJ), Mo(EtCp)(CO)⁻ slid away from the electronic state that it started in.", "In the reference determinant of B2GP-PLYP-D3(BJ), Mo(EtCp)(CO)(NO)⁺ at the neutral's structure is a mixture of spins (⟨S²⟩ is 1.54, against 0.75 for a pure doublet), which makes B2GP-PLYP-D3(BJ) less sure.", "In the reference determinant of B2GP-PLYP-D3(BJ), Mo(EtCp)(CO)(NO)⁻ at the neutral's structure is a mixture of spins (⟨S²⟩ is 1.14, against 0.75 for a pure doublet), which makes B2GP-PLYP-D3(BJ) less sure.", "In the reference determinant of B2GP-PLYP-D3(BJ), Mo(EtCp)(CO)(NO) at the anion's structure is a mixture of spins (⟨S²⟩ is 2.54, against 2.00 for a pure triplet), which makes B2GP-PLYP-D3(BJ) less sure."]}, "run_times": ["ωB97X-D3(BJ) relaxations of a neutral species, with its vibrations, and its single points in four functionals and with spin–orbit coupling, and its ions at that structure, its Hartree–Fock orbitals and its dipole in small fields, in PySCF, 3 runs (19 to 21 atoms): 3,023 to 4,771 s each on 16 vCPUs (AMD EPYC).", "search over the ions' shapes, conformers and spins, with the learned potential OrbMol-v2, 5 runs (5 to 21 atoms): 40 to 293 s each on 4 vCPUs (AMD EPYC).", "ωB97X-D3(BJ) relaxations of a cation, with its vibrations, and its single points in four functionals and with spin–orbit coupling, in PySCF, 3 runs (19 to 21 atoms): 1,983 to 3,588 s each on 16 vCPUs (AMD EPYC).", "ωB97X-D3(BJ) relaxations of an anion, with its vibrations, and its single points in four functionals and with spin–orbit coupling, in PySCF, 3 runs (19 to 21 atoms): 2,902 to 4,860 s each on 16 vCPUs (AMD EPYC, Intel Xeon).", "ωB97X-D3(BJ) relaxations of a cation, with its vibrations, and its single points in four functionals and with spin–orbit coupling, in PySCF, 2 runs (16 to 21 atoms): 622 to 2,293 s each on 8 vCPUs (AMD EPYC, Intel Xeon).", "search over shapes, conformers and spins, with the learned potential OrbMol-v2, 3 runs (5 to 19 atoms): 37 to 294 s each on 4 vCPUs (AMD EPYC).", "ωB97X-D3(BJ) relaxations of a neutral species, with its vibrations, and its single points in four functionals and with spin–orbit coupling, and its ions at that structure, its Hartree–Fock orbitals and its dipole in small fields, in PySCF, 3 runs (2 to 5 atoms): 21 to 1,356 s each on 4 vCPUs (AMD EPYC).", "ωB97X-D3(BJ) relaxations of a cation, with its vibrations, and its single points in four functionals and with spin–orbit coupling, in PySCF, 3 runs (2 to 5 atoms): 20 to 1,147 s each on 4 vCPUs (AMD EPYC, Intel Xeon).", "ωB97X-D3(BJ) relaxations of an anion, with its vibrations, and its single points in four functionals and with spin–orbit coupling, in PySCF, 2 runs (2 to 5 atoms): 55 to 1,839 s each on 4 vCPUs (AMD EPYC).", "ωB97X-D3(BJ) relaxations of a neutral species, with its vibrations, and its single points in four functionals and with spin–orbit coupling, and its ions at that structure, its Hartree–Fock orbitals and its dipole in small fields, in PySCF (16 atoms): 939 s on 8 vCPUs (AMD EPYC).", "ωB97X-D3(BJ) relaxations of an anion, with its vibrations, and its single points in four functionals and with spin–orbit coupling, in PySCF (16 atoms): 391 s on 8 vCPUs (Intel Xeon).", "ωB97X-D3(BJ) relaxations of an anion, in PySCF (2 atoms): 14 s on 4 vCPUs (AMD EPYC)."]}